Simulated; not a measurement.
{"formula": "Sc2O3", "space_group": "Ia-3", "property": "a dopant's or impurity's charge states, levels and formation energy", "of": {"defect": "interstitial Al"}, "series": ["Guests between the atoms in Sc2O3 (Ia-3)", "Al between the atoms in different crystals"], "results": {"r²SCAN": {"method": {"name": "r²SCAN supercell at one k-point, searched from several starting structures in PBEsol, with more supplied afterwards, corrected for its size, and set against HSE06's band edges, with the energies of the states that are stable or nearly so from a larger supercell of 160 atoms", "program": "VASP 6.6.1 for the supercells and the alignment of the band edges, and our DFT code for the host's permittivities, gap in HSE06 and competing phases, with our own scripts for the search, the relaxations and the size correction", "known_error": "As it's run here, against 10 measured levels of interstitials (all in Si or Ge), this method was 0.08 eV off on average, or 7% of the gap (18% at worst), where guessing mid-gap is 27% off. Any that it didn't find in the gap (2) count as at its edge. That passed our mark. The tests of the method as it's run here weren't blind: the calculation, and our rules for which values count, were refined after results on those cases had been seen, though nothing was fitted to them. Formation energies were checked only for 8 interstitial 3d metals in Si, and were 0.43 eV (16%) from measured ones on average, and mostly too low.", "formation_energies": "They are VASP's, all lowered by 0.15 eV, which is our DFT code's difference from it on single points at a charge of +3, each with its own elements. That is because VASP's PAW files here are lighter."}, "values": {"host_band_gap_in_HSE06_eV": 5.69, "stable_charges": [3, 1, 0, -1], "transition_levels": [{"charges": "+3/+1", "above_valence_band_eV": 4.47, "below_conduction_band_eV": 1.22}, {"charges": "+1/0", "above_valence_band_eV": 4.55, "below_conduction_band_eV": 1.14}, {"charges": "0/-1", "above_valence_band_eV": 5.07, "below_conduction_band_eV": 0.63}], "formation_energy_with_fermi_level_at_valence_band_top_eV": {"+3": -8.42, "+1": 0.53, "0": 5.08, "-1": 10.14}, "formation_energy_with_fermi_level_in_mid_gap_eV": 0.12, "growth_for_these_energies": {"favours_the_defect": "most", "chemical_potentials_from_elements_at_0_K_eV": {"Al": -0.14}, "in_equilibrium_with": ["solid ScAl₃ from the Materials Project", "solid Sc₃AlO₆ from Alexandria"]}, "unpaired_electrons": {"+3": 0, "+1": 0, "0": 1, "-1": 0}, "capture_of_a_carrier": {"charge_before": 0, "captures": "hole", "zero_phonon_line_eV": 4.55, "relaxation_energy_eV": 0.86, "mean_phonon_energy_meV": 63, "huang_rhys_factor": 13.6, "classical_barrier_to_nonradiative_capture_eV": 3.98, "emission_peak_if_radiative_eV": 3.7, "emission_width_at_300_K_eV": 0.6}}, "bader_charges": {"method": "Bader's partition of r²SCAN's density in our DFT code, on VASP's structures and spins, in units of e. They are usually much smaller than formal charges.", "by_the_cell's_charge": {"+3": {"guest": 2.54, "nearest_neighbours": [{"element": "O", "count": 4, "mean_charge": -1.55, "in_the_perfect_crystal": -1.4}]}, "+1": {"guest": 1.51, "nearest_neighbours": [{"element": "O", "count": 3, "mean_charge": -1.55, "in_the_perfect_crystal": -1.4}]}, "0": {"guest": 1.5, "nearest_neighbours": [{"element": "O", "count": 3, "mean_charge": -1.56, "in_the_perfect_crystal": -1.4}]}, "−1": {"guest": 1.51, "nearest_neighbours": [{"element": "O", "count": 3, "mean_charge": -1.57, "in_the_perfect_crystal": -1.4}]}}}, "second_code": {"method": "Our DFT code repeated the stable states in r²SCAN as single points on VASP's structures and spins, with its own PAW files and its own energies of the elements. It then searched each for a lower electronic state, with the spin free and the atoms held. The structures, the band edges, any change in a larger supercell and any hydrogen-like estimate are taken from the first calculation, so those aren't checked.", "levels_above_valence_band": {"(+3/+1)": {"VASP_eV": 4.47, "dft_eV": 4.52, "difference_as_percent_of_the_gap": 0.8}, "(+1/0)": {"VASP_eV": 4.55, "dft_eV": 4.55, "difference_as_percent_of_the_gap": 0.0}, "(0/−1)": {"VASP_eV": 5.07, "dft_eV": 5.05, "difference_as_percent_of_the_gap": -0.3}}, "formation_energy_from_the_elements_in_mid_gap": {"dft_eV": -0.02, "difference_as_percent": -113.2}, "search_by_charge": {"+3": "It found no state more than 0.05 eV lower.", "+1": "It found no state more than 0.05 eV lower.", "0": "It found no state more than 0.05 eV lower.", "−1": "It found no state more than 0.05 eV lower."}}, "g0w0": {"method": "Our DFT code ran G₀W₀ from r²SCAN, without spin–orbit coupling, on the host's own cell, with a k-mesh of 2×2×2, and on the defect's closed shells, with the supercell's 80 sites and one k-point. A closed shell's quasiparticle gives the level with the atoms held, and our own code corrects that for the cell's size, taking its charge as a point. VASP's energy of the relaxation that follows is added where an electron leaves, and subtracted where one arrives. A level that takes several electrons at once is the mean of its steps. These levels weren't converged in the cell's size or checked against measurements, and a d or f level can depend strongly on the functional from which G₀W₀ starts.", "host's_gap_eV": 6.34, "levels": {"(+1/0)": {"r²SCAN's_level_as_percent_of_HSE06's_gap": 80, "G₀W₀'s_level_above_its_valence_band_eV": 5.13, "as_percent_of_its_gap": 81, "steps": [{"from_charge": 1, "to_charge": 0, "G₀W₀'s_level_with_the_atoms_held_eV": 5.84, "r²SCAN's_relaxation_energy_eV": 0.64, "change_in_a_larger_supercell_eV": -0.08}]}, "(0/−1)": {"r²SCAN's_level_as_percent_of_HSE06's_gap": 89, "G₀W₀'s_level_above_its_valence_band_eV": 5.42, "as_percent_of_its_gap": 86, "steps": [{"from_charge": -1, "to_charge": 0, "G₀W₀'s_level_with_the_atoms_held_eV": 4.79, "r²SCAN's_relaxation_energy_eV": 0.7, "change_in_a_larger_supercell_eV": -0.06}]}}}}, "HSE06": {"method": {"name": "HSE06 supercell at one k-point, with the atoms relaxed from where r²SCAN left them after a search in PBEsol, and from the structures that were supplied afterwards, and corrected for its size, with r²SCAN's changes of energy in a larger supercell of 160 atoms", "program": "Our DFT code, after the semilocal runs in VASP 6.6.1, with our own scripts for the search, the relaxations and the size correction", "known_error": "As it's run here, against 9 measured levels of interstitials (all in Si or Ge), this method was 0.13 eV off on average, or 12% of the gap (28% at worst), where guessing mid-gap is 26% off. Any that it didn't find in the gap (2) count as at its edge. That missed our pass mark, since it lacked over a fifth of the levels. It gave no value for 1 more. The tests of the method as it's run here weren't blind: the calculation, and our rules for which values count, were refined after results on those cases had been seen, though nothing was fitted to them."}, "values": {"host_band_gap_eV": 5.71, "stable_charges": [3, 1, 0, -1], "transition_levels": [{"charges": "+3/+1", "above_valence_band_eV": 4.69, "below_conduction_band_eV": 1.03}, {"charges": "+1/0", "above_valence_band_eV": 4.7, "below_conduction_band_eV": 1.01}, {"charges": "0/-1", "above_valence_band_eV": 5.22, "below_conduction_band_eV": 0.49}]}}, "DD-RSH-CAM": {"method": {"name": "DD-RSH-CAM supercell at one k-point, with the atoms relaxed from where r²SCAN left them after a search in PBEsol, and from the structures that were supplied afterwards, and corrected for its size, with r²SCAN's changes of energy in a larger supercell of 160 atoms", "program": "Our DFT code, after the semilocal runs in VASP 6.6.1, with our own scripts for the search, the relaxations and the size correction", "known_error": "As it's run here, against 9 measured levels of interstitials (all in Si or Ge), this method was 0.23 eV off on average, or 20% of the gap (54% at worst), and mostly too high, where guessing mid-gap is 26% off. Any that it didn't find in the gap (2) count as at its edge. That missed our pass mark, since it lacked over a fifth of the levels. It gave no value for 1 more. The tests of the method as it's run here weren't blind: the calculation, and our rules for which values count, were refined after results on those cases had been seen, though nothing was fitted to them."}, "values": {"host_band_gap_eV": 7.28, "stable_charges": [3, 0, -1], "further_charges_may_be_stable": true, "transition_levels": [{"charges": "+3/0", "above_valence_band_eV": 5.67, "below_conduction_band_eV": 1.61}, {"charges": "0/-1", "above_valence_band_eV": 6.21, "below_conduction_band_eV": 1.07}]}}}, "formation_energy_from_the_elements_in_mid_gap": {"about": "The guest comes from its element at 0 K, and any atom that it replaces returns to its own, so no compound limits their chemical potentials. The Fermi level is in the middle of HSE06's gap, and each method has its own lowest charge there. The elements have r²SCAN's structures and magnetic orders in each method, but for weak moments and moves worth under 0.05 eV, and any change that r²SCAN found in a larger supercell is added in each. Unless it's noted otherwise, the r²SCAN and rev-vdW-DF2 values are VASP's, shifted by our DFT code's difference from it on single points in r²SCAN. The HSE06 value comes from the same code and supercells as its levels, with no dispersion forces. The rev-vdW-DF2 value comes from single points in VASP on r²SCAN's structures and spins, at each charge within 0.5 eV of the lowest in r²SCAN. HSE06's and rev-vdW-DF2's formation energies haven't been checked against measurements.", "r²SCAN": {"program": "VASP, shifted towards our DFT code", "charge": 3, "energy_eV": -0.02}, "HSE06": {"program": "our DFT code", "charge": 3, "energy_eV": -0.27, "by_charge_with_fermi_level_at_valence_band_top_eV": {"+3": -8.83, "+1": 0.54, "0": 5.24, "−1": 10.46}}, "rev-vdW-DF2": {"program": "VASP, shifted towards our DFT code", "charge": 3, "energy_eV": 0.42}, "agreement": {"on_the_sign": "they disagree", "spread_eV": 0.69, "spread_as_percent_of_the_mean_size": 292}}, "explaining_quantities": {"about": "These are for the first supercell, and the charges that came out stable, except those whose energy is only an estimate. Each functional relaxes from the last one's structure, and stops once it's predicted to gain under 8 meV more (16 in r²SCAN, after its first step), so distances may be a few hundredths of an Å off its own minimum, or still the last one's. One k-point can split bonds that should be equal, by as much as 6% for a soft centre in a narrow gap, and so a splitting of that size doesn't show a real distortion. A guest's move off its site may be false too. Orbitals are Kohn–Sham ones at the supercell's one k-point, which misses the band edges, and count from that functional's own valence-band top with no correction for the cell's charge, so they aren't transition levels. The nearest atoms needn't all be bonded.", "host_band_edges_on_r²SCAN's_structure_with_the_mean_potentials_aligned": {"r²SCAN": {"valence_band_top_eV": 0.0, "conduction_band_bottom_eV": 4.45}, "HSE06": {"valence_band_top_eV": -0.68, "conduction_band_bottom_eV": 5.02}}, "host_static_permittivity_in_r²SCAN_principal_values": [15.6, 15.6, 15.6], "r²SCAN": {"moments_and_shares": "within VASP's atomic spheres", "by_charge": {"+3": {"nearest_atoms_Å": {"O": [1.72, 1.72, 1.78, 1.78]}, "largest_move_of_a_host_atom_Å": 0.42, "the_cell's_moment_μB": 0, "highest_filled_orbital": {"eV": -0.15, "percent_on_the_guest": 0}, "lowest_empty_orbital": {"eV": 4.52, "percent_on_the_guest": 0}}, "+1": {"nearest_atoms_Å": {"O": [1.8, 1.8, 1.8], "Sc": [2.49]}, "largest_move_of_a_host_atom_Å": 0.82, "the_cell's_moment_μB": 0, "highest_filled_orbital": {"eV": 2.85, "percent_on_the_guest": 19}, "lowest_empty_orbital": {"eV": 4.34, "percent_on_the_guest": 0}}, "0": {"nearest_atoms_Å": {"O": [1.81, 1.81, 1.81], "Sc": [2.47]}, "largest_move_of_a_host_atom_Å": 0.85, "the_cell's_moment_μB": 1, "moment_on_the_guest_μB": 0.0, "highest_filled_orbital": {"eV": 3.64, "percent_on_the_guest": 0}, "lowest_empty_orbital": {"eV": 4.63, "percent_on_the_guest": 0}}, "-1": {"nearest_atoms_Å": {"O": [1.81, 1.81, 1.81], "Sc": [2.47]}, "largest_move_of_a_host_atom_Å": 0.87, "the_cell's_moment_μB": 0, "highest_filled_orbital": {"eV": 3.9, "percent_on_the_guest": 0}, "lowest_empty_orbital": {"eV": 4.68, "percent_on_the_guest": 0}}}}, "HSE06": {"moments_and_shares": "Hirshfeld's and Voronoi's, in our DFT code", "by_charge": {"+3": {"nearest_atoms_Å": {"O": [1.72, 1.72, 1.77, 1.78]}, "largest_move_of_a_host_atom_Å": 0.43, "the_cell's_moment_μB": 0, "highest_filled_orbital": {"eV": -0.16, "percent_on_the_guest": 0}, "lowest_empty_orbital": {"eV": 5.82, "percent_on_the_guest": 0}}, "+1": {"nearest_atoms_Å": {"O": [1.8, 1.8, 1.8], "Sc": [2.49]}, "largest_move_of_a_host_atom_Å": 0.81, "the_cell's_moment_μB": 0, "highest_filled_orbital": {"eV": 3.28, "percent_on_the_guest": 31}, "lowest_empty_orbital": {"eV": 5.58, "percent_on_the_guest": 2}}, "0": {"nearest_atoms_Å": {"O": [1.81, 1.81, 1.81], "Sc": [2.47]}, "largest_move_of_a_host_atom_Å": 0.86, "the_cell's_moment_μB": 1, "moment_on_the_guest_μB": 0.03, "highest_filled_orbital": {"eV": 4.16, "percent_on_the_guest": 3}, "lowest_empty_orbital": {"eV": 5.89, "percent_on_the_guest": 1}}, "-1": {"nearest_atoms_Å": {"O": [1.81, 1.81, 1.81], "Sc": [2.47]}, "largest_move_of_a_host_atom_Å": 0.87, "the_cell's_moment_μB": 0, "highest_filled_orbital": {"eV": 4.33, "percent_on_the_guest": 1}, "lowest_empty_orbital": {"eV": 5.95, "percent_on_the_guest": 0}}}}, "DD-RSH-CAM": {"moments_and_shares": "Hirshfeld's and Voronoi's, in our DFT code", "by_charge": {"+3": {"nearest_atoms_Å": {"O": [1.71, 1.71, 1.75, 1.75]}, "largest_move_of_a_host_atom_Å": 0.46, "the_cell's_moment_μB": 0, "highest_filled_orbital": {"eV": -0.18, "percent_on_the_guest": 0}, "lowest_empty_orbital": {"eV": 7.31, "percent_on_the_guest": 0}}, "0": {"nearest_atoms_Å": {"O": [1.8, 1.8, 1.8], "Sc": [2.45]}, "largest_move_of_a_host_atom_Å": 0.86, "the_cell's_moment_μB": 1, "moment_on_the_guest_μB": 0.03, "highest_filled_orbital": {"eV": 4.6, "percent_on_the_guest": 3}, "lowest_empty_orbital": {"eV": 7.39, "percent_on_the_guest": 1}}, "-1": {"nearest_atoms_Å": {"O": [1.8, 1.8, 1.8], "Sc": [2.46]}, "largest_move_of_a_host_atom_Å": 0.87, "the_cell's_moment_μB": 0, "highest_filled_orbital": {"eV": 4.92, "percent_on_the_guest": 1}, "lowest_empty_orbital": {"eV": 7.49, "percent_on_the_guest": 1}}}}}, "structure": {"host": {"relaxed_in": "r²SCAN", "relaxed_by": "our DFT code", "cell": {"a": 9.834}, "sites": [["Sc", "8a", 0, 0, 0], ["Sc", "24d", 0.2859, 0, 0.25], ["O", "48e", 0.0955, 0.1415, 0.6312]], "starting_structure": "a measured one from the Crystallography Open Database"}, "defect_in_r²SCAN": {"supercell_vectors_Å": [[0.0, 0.0, -9.834], [0.0, 9.834, 0.0], [9.834, 0.0, 0.0]], "the_16_nearest_atoms_from_the_guest_by_charge_Å": {"+3": [["O", 0.91, -1.02, 1.05], ["O", -0.91, 1.02, 1.05], ["O", 1.14, 1.03, -0.9], ["O", -1.14, -1.02, -0.91], ["O", 1.32, -1.47, -1.64], ["Sc", 0.0, 0.01, -2.58], ["O", -1.32, 1.49, -1.65], ["Sc", -2.67, 0.39, -0.29], ["Sc", 0.1, -2.7, -0.32], ["Sc", 2.68, -0.38, -0.29], ["Sc", -0.09, 2.7, -0.32], ["Sc", 0.0, 0.0, 2.77], ["O", -3.54, -1.17, 0.65], ["O", -1.25, -3.4, 1.11], ["O", 3.55, 1.18, 0.65], ["O", 1.25, 3.41, 1.11]], "+1": [["O", -1.77, 0.26, 0.18], ["O", 0.25, 0.17, -1.78], ["O", 0.17, -1.78, 0.25], ["Sc", -1.43, -1.44, -1.44], ["Sc", 1.51, 1.91, -0.85], ["Sc", -0.85, 1.51, 1.92], ["Sc", 1.92, -0.85, 1.51], ["O", -0.12, 2.74, 0.35], ["O", 0.35, -0.13, 2.74], ["O", 2.75, 0.35, -0.13], ["O", -2.48, -2.35, 0.0], ["O", -2.35, 0.0, -2.48], ["O", 0.01, -2.49, -2.36], ["Sc", -3.06, -0.98, 1.52], ["Sc", -0.98, 1.51, -3.06], ["Sc", 1.52, -3.06, -0.98]], "0": [["O", -1.76, 0.32, 0.23], ["O", 0.32, 0.23, -1.76], ["O", 0.23, -1.76, 0.32], ["Sc", -1.43, -1.43, -1.43], ["Sc", 1.93, -0.8, 1.55], ["Sc", 1.54, 1.94, -0.8], ["Sc", -0.8, 1.55, 1.94], ["O", -0.07, 2.78, 0.4], ["O", 0.39, -0.07, 2.78], ["O", 2.78, 0.4, -0.07], ["O", -2.32, 0.07, -2.47], ["O", -2.47, -2.32, 0.08], ["O", 0.08, -2.47, -2.32], ["Sc", -0.94, 1.54, -3.03], ["Sc", -3.03, -0.94, 1.54], ["Sc", 1.54, -3.03, -0.94]], "-1": [["O", -1.75, 0.35, 0.25], ["O", 0.25, -1.75, 0.35], ["O", 0.35, 0.25, -1.75], ["Sc", -1.42, -1.42, -1.43], ["Sc", -0.79, 1.56, 1.95], ["Sc", 1.95, -0.79, 1.56], ["Sc", 1.56, 1.95, -0.79], ["O", 0.42, -0.04, 2.78], ["O", 2.78, 0.42, -0.04], ["O", -0.04, 2.78, 0.42], ["O", -2.45, -2.29, 0.09], ["O", -2.29, 0.09, -2.45], ["O", 0.09, -2.46, -2.29], ["Sc", -3.02, -0.93, 1.54], ["Sc", 1.54, -3.02, -0.93], ["Sc", -0.93, 1.54, -3.02]]}}}, "notes": {"on all the methods": ["Charges from +3 to −1 were calculated, in a supercell of 80 atoms whose images lie 9.8 Å apart. There, at one mean-value k-point, away from Γ, VASP relaxed 116 defect structures with PBEsol, and then, with r²SCAN, the best at each charge that the defect held. A relaxation stops, often at its first step in the second functional, once it is predicted to gain under 4 meV more in the first or 8 meV in the second (16 after its first step), and that gain is counted. One that runs out of steps may have up to 50 meV left. The size correction (after Kumagai and Oba) uses a static permittivity of 15.6. Of the structures in PBEsol, 88 began from random places, at charges of +3, +1, 0 and −1, and two of these came to no usable end. An earlier best structure at each such charge was also relaxed further in PBEsol, towards a tolerance of 0.2 meV. Where PBEsol left other forms near the best there, the lowest few were relaxed in r²SCAN too. Last, seven in PBEsol began from the best structure of a nearby charge. That stage, with its finds carried to nearby charges, lowered the first supercell's own state by 0.09 eV at +3. Since the first supercell's size can decide between close structures, one more of them, at a charge of +1, was relaxed in r²SCAN in a larger one too. No clearly lower state came of that. After all that, one more structure was supplied, since other runs of ours suggested a lower state or a further stable charge. At −1 there was one from an earlier search of ours for the same defect, in PBEsol and r²SCAN. That one was relaxed in r²SCAN in the first supercell and, if it was sound there, in the larger one, which decides. That lowered r²SCAN's own state by 0.80 eV at −1. No such find was supplied at other charges, whose changes in the larger supercell stay as they were.", "But for what was supplied, only its likeliest places and some random ones were calculated, so a lower one may have been missed.", "A guest that takes a host atom's site, and leaves that atom between the others, can count as this defect too, but the search often misses such forms. The values aren't compared with those of the two as separate defects, which may cost less.", "Only the nearest neighbours are listed, so longer bonds may be left out.", "Every value leaves out spin–orbit coupling, which in r²SCAN hardly changes the host's gap.", "The host was relaxed with its symmetry kept. On a coarser k-mesh that both codes took, VASP's gap with the supercell's PAW files differs from our DFT code's in HSE06 by −0.010 eV (−0.2%), and in DD-RSH-CAM by +0.015 eV (+0.2%).", "DD-RSH-CAM's share of exact exchange comes from the electronic permittivity in r²SCAN, and wasn't made self-consistent. Fitted to the screening in the random-phase approximation on r²SCAN's bands, its inverse range is 1.45 Å⁻¹.", "The search can still miss a lower structure. In 91 settled defects of a random sample, twelve further random starting structures at each charge that they held lowered the least energy at some Fermi level by over 0.1 eV in 11, in r²SCAN's first supercell. The median of those falls was 0.4 eV (17% of the gap), and the largest 1.9 eV. Counting unstable charges too, 27 of 424 states fell by over 0.1 eV. This record's search had one more round than was tested there, and how often that still misses a structure wasn't measured.", "At a charge of +3, the search's last stage replaced its earlier state, for a gain of under 0.5 eV. That earlier state could still be the lower in a larger supercell or a hybrid.", "To scale any error here, 0.1 eV is 1.8% of this crystal's gap in HSE06. The tests and other runs of ours that the methods' notes cite mostly used earlier builds of the programs."], "on r²SCAN": ["Aligned by the mean electrostatic potential, HSE06's valence-band top lies 0.68 eV below r²SCAN's, and its conduction-band bottom 0.57 eV above r²SCAN's, whose gap is 4.45 eV with the supercell's settings. Unless it is said below, a deep level stays put while those edges move, so its depth changes by that edge's shift.", "With r²SCAN, VASP also relaxed the states that are stable or nearly so in a larger supercell, of 160 atoms whose images lie 13.9 Å apart, and corrected them likewise. That changed their energies by +0.03 eV at +3, +0.03 eV at +2, +0.05 eV at +2 with the electron trapped, +0.07 eV at +1, −0.01 eV at 0 and −0.07 eV at −1. The results include those changes, while the structures and the relaxation that follows a capture are the first cell's. Any other charge takes the change of the nearest one that was repeated without a trapped carrier. Counting from the valence-band top, the first cell alone gave (+3/+1) at 4.45 eV; (+1/0) at 4.63 eV; (0/−1) at 5.13 eV.", "The level (+3/+1) takes more than one electron at once (negative U), and there the charge +2 lies 0.24 eV higher with its electron self-trapped (and its self-interaction taken out).", "At a charge of +3, it has 4 O at 1.72 to 1.78 Å. At a charge of +1, it has 3 O at 1.80 Å, and one Sc atom has moved 0.8 Å away from it. At a charge of 0, with one unpaired electron and 57% of the atoms' spin on one Sc, it has 3 O at 1.81 Å, and one Sc atom has moved 0.9 Å away from it. At a charge of −1, it has 3 O at 1.81 Å, and one Sc atom has moved 0.9 Å away from it.", "From its element at 0 K, whatever else that would form, it costs 0.14 eV less.", "At a charge of 0 the defect can capture a hole from the valence-band top, which frees 4.55 eV. The atoms then move, by 1.5 amu^½ Å in mass-weighted distance, and give 0.86 eV to phonons, so the emission peaks at 3.70 eV. Of that relaxation, 0.24 eV is the correction for the cell's size, mostly for the ions' polarisation beyond it. The motion and its forces are only those within the cell. By the forces that set off that motion, the phonons' mean energy is 63 meV, and so the Huang–Rhys factor is 14. That makes the band 0.55 eV wide at half its height in the cold, and 0.60 eV at 300 K. The two states' parabolas cross 4.0 eV up, which is the classical barrier to capture without light. Any error in HSE06's gap passes into these energies. Stiff modes rule the phonons' mean energy, so the Huang–Rhys factor is a lower bound. The hole is taken from its band's edge, though by this method it first traps itself in this crystal, by 0.43 eV, which would lower the zero-phonon line by as much. In our tests of an earlier version of this method in GaN, emission peaks were 0.15 to 0.9 eV too low, or 4 to 26% of its gap.", "With the Fermi level at the valence-band top, the formation energy is −3.71 eV at a charge of +2. By these runs that charge is never stable.", "O₂ is taken as no richer than at 1000 K and 1 bar, and all else is at 0 K. With the Fermi level less than 2.81 eV above the valence-band top its energy is below zero, so it would form until it had pushed the Fermi level back.", "The size correction reaches 1.6 eV in the first supercell, so the energy at a charge of +3 is less sure. HSE06 often makes so wide a gap too narrow, by a few tenths of an eV or, in the widest, by over 2 eV, so levels may lie further from one edge or both than is given, and one just inside the true gap may be missed. The edges' error also passes into the formation energies of charged states, and of those with a shallow or localised carrier.", "The chemical potentials rest on energies at 0 K in r²SCAN, by our DFT code, of the elements, the host and any competing phases, each relaxed within its symmetry and searched for lower magnetic states in small cells. Those phases were picked from lists of known and predicted crystals by earlier calculations and learned potentials' estimates, so one may have been missed. Unmeasured cells that seem to be only the host with a little of the guest weren't counted.", "The potentials depend on a compound of which our lists have no measured structure. If it isn't really so stable, the defect would usually cost less.", "Between the charges +1 and 0 this Al's Bader charge changes by only 0.01 e, so the carriers that make that difference probably lie mostly on the host's atoms.", "Between the charges 0 and −1 this Al's Bader charge changes by only 0.01 e, so the carriers that make that difference probably lie mostly on the host's atoms."], "on HSE06": ["Our DFT code then relaxed the perfect cell and seven of the defect's structures in HSE06, on the same lattice. The perfect cell's atoms moved by up to 0.01 Å, which gained 0.02 eV, and the defect's structures were given the same moves beforehand. The valence-band top and the gap of 5.71 eV are HSE06's by our DFT code for the crystal's own cell, whose atoms were relaxed likewise, but on a k-mesh and with its symmetry kept. That widened the gap by 0.02 eV.", "At each structure's end our DFT code searched for a lower electronic state, with the net spin free. The atoms were held in that search, so it can miss a state that is lower only once they have moved. For the states that count it found none more than 0.03 eV lower.", "Last, this hybrid relaxed the defect straight from each supplied structure. At −1 that gave the state that counts, whose gain on relaxing is from there.", "With r²SCAN, VASP also relaxed the states that are stable or nearly so in a larger supercell, of 160 atoms whose images lie 13.9 Å apart, and corrected them likewise. That changed their energies by +0.03 eV at +3, +0.05 eV at +2, +0.07 eV at +1, −0.01 eV at 0 and −0.07 eV at −1. HSE06 wasn't run in that cell, and its energies at those charges are given the same changes. Any other charge takes the change of the nearest one that was repeated without a trapped carrier. Where its own electron is spread and not trapped, that state takes the change of the one without it.", "As the Fermi level rises through the gap, the defect's charge goes from +3 to +1, then 0, then −1. (+3/+1) lies 4.69 eV above the valence-band top and 1.03 eV below the conduction-band bottom. It takes more than one electron at once (negative U), and there the charge +2 lies 0.24 eV higher. (+1/0) lies 4.70 eV above the valence-band top and 1.01 eV below the conduction-band bottom. (0/−1) lies 5.22 eV above the valence-band top and 0.49 eV below the conduction-band bottom.", "Counting from the valence-band top, the study from r²SCAN's energies, in HSE06's gap of 5.69 eV on r²SCAN's structure, has (+3/+1) at 4.47 eV; (+1/0) at 4.55 eV; (0/−1) at 5.07 eV.", "At a charge of +3, it has 4 O at 1.72 to 1.78 Å. At a charge of +1, it has 3 O at 1.80 Å, and one Sc atom has moved 0.8 Å away from it. At a charge of 0, with one unpaired electron and 48% of the atoms' spin on one Sc, it has 3 O at 1.81 Å, and one Sc atom has moved 0.9 Å away from it. At a charge of −1, it has 3 O at 1.81 Å, and one Sc atom has moved 0.9 Å away from it.", "The defect's own relaxation in HSE06 gained 0.04 eV at +3, 0.05 eV at +2, 0.02 eV at +1, 0.02 eV at 0 and 0.02 eV at −1.", "The following capture's numbers are only for information, and aren't settled, since one of its two states isn't counted as stable. At a charge of +1 the defect can capture a hole from the valence-band top, which frees 4.44 eV. The atoms then rearrange, by 11.5 amu^½ Å in mass-weighted distance, and give 1.68 eV to phonons, so the emission peaks at 2.77 eV. Of that relaxation, 0.29 eV is the correction for the cell's size, mostly for the ions' polarisation beyond it. The motion and its forces are only those within the cell. An atom moves by 1.5 Å or more, even to the nearest copy of the final structure. Any error in HSE06's gap passes into these energies. So this capture's relaxation may include a step from one well to another, which one pair of parabolas doesn't describe, and no phonon energy, Huang–Rhys factor, barrier or width is given. This capture is at the level (+2/+1), 4.44 eV above the valence-band top and 1.27 eV below the conduction-band bottom. That isn't among the levels above, since the state at a charge of +2 misses being stable by 0.24 eV where it comes nearest. In that state, with one unpaired electron and 61% of the atoms' spin on three Sc, it has 4 O at 1.71 to 1.78 Å.", "HSE06 often makes so wide a gap too narrow, by a few tenths of an eV or, in the widest, by over 2 eV, so levels may lie further from one edge or both than is given, and one just inside the true gap may be missed."], "on DD-RSH-CAM": ["Our DFT code then relaxed the perfect cell and seven of the defect's structures in DD-RSH-CAM, on the same lattice. The perfect cell's atoms moved by up to 0.02 Å, which gained 0.06 eV, and the defect's structures were given the same moves beforehand. The valence-band top and the gap of 7.28 eV are DD-RSH-CAM's by our DFT code for the crystal's own cell, whose atoms were relaxed likewise, but on a k-mesh and with its symmetry kept. That widened the gap by 0.05 eV. DD-RSH-CAM's share of exact exchange falls from 100% at short range to 24% at long range, which is the inverse of the crystal's electronic permittivity, and is half way between at 0.3 Å.", "At each structure's end our DFT code searched for a lower electronic state, with the net spin free. The atoms were held in that search, so it can miss a state that is lower only once they have moved. For the states that count it found none more than 0.03 eV lower.", "Last, this hybrid relaxed the defect straight from each supplied structure. At −1 that gave the state that counts, whose gain on relaxing is from there.", "With r²SCAN, VASP also relaxed the states that are stable or nearly so in a larger supercell, of 160 atoms whose images lie 13.9 Å apart, and corrected them likewise. That changed their energies by +0.03 eV at +3, +0.05 eV at +2, +0.07 eV at +1, −0.01 eV at 0 and −0.07 eV at −1. DD-RSH-CAM wasn't run in that cell, and its energies at those charges are given the same changes. Any other charge takes the change of the nearest one that was repeated without a trapped carrier. Where its own electron is spread and not trapped, that state takes the change of the one without it.", "As the Fermi level rises through the gap, the defect's charge goes from +3 to 0, then −1. (+3/0) lies 5.67 eV above the valence-band top and 1.61 eV below the conduction-band bottom. It takes more than one electron at once (negative U), and there the charge +2 lies 0.23 eV higher and +1 lies 0.05 eV higher. (0/−1) lies 6.21 eV above the valence-band top and 1.07 eV below the conduction-band bottom.", "Counting from the valence-band top, the study from r²SCAN's energies, in HSE06's gap of 5.7 eV, has (+3/+1) at 4.47 eV; (+1/0) at 4.55 eV; (0/−1) at 5.07 eV. That puts (+3/+1) 1.22 eV, (+1/0) 1.14 eV and (0/−1) 0.63 eV below HSE06's conduction-band bottom.", "At a charge of +3, it has 4 O at 1.71 to 1.75 Å. At a charge of 0, with one unpaired electron and 50% of the atoms' spin on one Sc, it has 3 O at 1.80 Å, and one Sc atom has moved 0.9 Å away from it. At a charge of −1, it has 3 O at 1.80 Å, and one Sc atom has moved 0.9 Å away from it.", "The defect's own relaxation in DD-RSH-CAM gained 0.10 eV at +3, 0.11 eV at +2, 0.05 eV at +1, 0.04 eV at 0 and 0.05 eV at −1.", "The following capture's numbers are only for information, and aren't settled, since one of its two states isn't counted as stable. At a charge of 0 the defect can capture a hole from the valence-band top, which frees 5.62 eV. The atoms then move, by 1.4 amu^½ Å in mass-weighted distance, and give 0.98 eV to phonons, so the emission peaks at 4.64 eV. Of that relaxation, 0.24 eV is the correction for the cell's size, mostly for the ions' polarisation beyond it. The motion and its forces are only those within the cell. By the forces that set off that motion, the phonons' mean energy is 69 meV, and so the Huang–Rhys factor is 14. That makes the band 0.61 eV wide at half its height in the cold, and 0.65 eV at 300 K. The two states' parabolas cross 5.5 eV up, which is the classical barrier to capture without light. Any error in DD-RSH-CAM's gap passes into these energies. This capture is at the level (+1/0), 5.62 eV above the valence-band top and 1.66 eV below the conduction-band bottom. That isn't among the levels above, since the state at a charge of +1 misses being stable by 0.05 eV where it comes nearest. In that state, it has 3 O at 1.79 Å, and one Sc atom has moved 0.8 Å away from it.", "In our tests on oxides of Zn, Cd or main-group metals, DD-RSH-CAM's gap was usually wider than the measured one, in nine of them by 0.7 eV on average. So this gap may be too wide, and levels may lie nearer one edge or both than is given."]}, "run_times": ["HSE06 single point, with a search for lower states, in our DFT code, 2 runs (80 to 81 atoms): 520 to 978 s each on 8 vCPUs (AMD EPYC, Intel Xeon).", "HSE06 relaxation, with a search for lower states, in our DFT code, 9 runs (80 to 81 atoms): 392 to 3,093 s each on 8 vCPUs (AMD EPYC, Intel Xeon).", "HSE06 band edges of the host in our DFT code (40 atoms): 44 s on 16 vCPUs (AMD EPYC).", "HSE06 relaxation of the host's own cell in our DFT code (40 atoms): 368 s on 8 vCPUs (Intel Xeon).", "HSE06 band edges of the host in our DFT code (40 atoms): 79 s on 8 vCPUs (AMD EPYC).", "DD-RSH-CAM single point, with a search for lower states, in our DFT code, 2 runs (80 to 81 atoms): 373 to 839 s each on 8 vCPUs (AMD EPYC).", "DD-RSH-CAM relaxation, with a search for lower states, in our DFT code, 8 runs (80 to 81 atoms): 539 to 2,314 s each on 8 vCPUs (AMD EPYC, Intel Xeon).", "DD-RSH-CAM band edges of the host in our DFT code, 2 runs (40 atoms): 67 to 193 s each on 16 vCPUs (AMD EPYC, Intel Xeon).", "DD-RSH-CAM relaxation of the host's own cell in our DFT code (40 atoms): 847 s on 8 vCPUs (Intel Xeon).", "HSE06 single point of a reference in our DFT code (1 atoms): 11 s on 8 vCPUs (AMD EPYC).", "r²SCAN single point, with a search for lower states, in our DFT code, 5 runs (80 to 81 atoms): 44 to 245 s each on 8 vCPUs (AMD EPYC, Intel Xeon).", "r²SCAN single point of a reference in our DFT code (1 atoms): 3 s on 8 vCPUs (AMD EPYC).", "G₀W₀ of the host in our DFT code (40 atoms): 17 s on 16 vCPUs (AMD EPYC).", "G₀W₀ of a doped supercell in our DFT code, 2 runs (81 atoms): 171 to 220 s each on 16 vCPUs (Intel Xeon)."]}